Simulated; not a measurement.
{"formula": "Pd5Sn3", "space_group": "Cmmm", "property": "electric field gradients and quadrupole couplings", "method": {"name": "r²SCAN", "program": "our DFT code", "known_error": "In our tests on 74 crystals, 83 quadrupole couplings of various elements lay typically 10% from the measured ones, and within 25% four times in five, though small ones can be far off."}, "notes": ["The gradients are for atoms at rest. Vzz is the tensor's principal value of largest size. A coupling is the size of eQVzz/h, for the isotope's tabulated quadrupole moment Q (Stone, IAEA, INDC(NDS)-0833, 2021). A site's number counts its element's sites in the structure's order.", "Spin–orbit coupling is left out, which can move the gradients at and beside Sn. In our tests it moved some heavy elements' by next to nothing, and Bi's in Bi₂Se₃ by over half."], "caution": "Some of these results are doubtful; see the notes after them.", "values": {"sites": {"Pd1": {"Vzz_1e21_V_per_m2": 4.09, "asymmetry": 0.7, "Vzz_axis": "along c", "isotope": "105Pd", "quadrupole_coupling_size_MHz": 65.3, "highest_NQR_line_MHz": 18.1}, "Pd2": {"Vzz_1e21_V_per_m2": -7.83, "asymmetry": 0.3, "Vzz_axis": "at 17° to its shortest bond (to Pd)", "isotope": "105Pd", "quadrupole_coupling_size_MHz": 125, "highest_NQR_line_MHz": 36.9}, "Pd3": {"Vzz_1e21_V_per_m2": 1.74, "asymmetry": 0.65, "Vzz_axis": "along b", "isotope": "105Pd", "quadrupole_coupling_size_MHz": 27.7, "highest_NQR_line_MHz": 7.77}, "Sn1": {"Vzz_1e21_V_per_m2": 13.1, "asymmetry": 0.19}, "Sn2": {"Vzz_1e21_V_per_m2": 7.33, "asymmetry": 0.78}}}, "structure": {"cell": {"a": 7.281, "b": 8.64, "c": 4.356}, "sites": [["Pd", "2a", 0, 0, 0], ["Pd", "4e", 0.25, 0.25, 0], ["Pd", "4h", 0.2964, 0, 0.5], ["Sn", "2b", 0.5, 0, 0], ["Sn", "4j", 0, 0.2024, 0.5]], "relaxed_in": "r²SCAN", "starting_structure": "a calculated one from the Alexandria database"}, "ground_state": {"method": "r²SCAN", "program": "our DFT code", "energy_above_hull_meV_per_atom": 65, "magnetic_order": "none"}, "notes_on_the_results": {"notes": ["By Löwdin's projections, Pd1's d orbitals hold 9.41 electrons, and dxy + dx²−y² − (dxz + dyz)/2 − dz² is +0.03, with z along the axis of Vzz; Pd2's d orbitals hold 9.40 electrons, and dxy + dx²−y² − (dxz + dyz)/2 − dz² is −0.06, with z along the axis of Vzz; Pd3's d orbitals hold 9.38 electrons, and dxy + dx²−y² − (dxz + dyz)/2 − dz² is −0.03, with z along the axis of Vzz. These counts move charge from anions to cations, so they compare only between sites with like neighbours, and to about 0.03 electron. A positive imbalance makes Vzz more positive, but uneven p orbitals, which aren't counted, often outweigh it.", "The gradient at Pd1, Pd2 and Pd3 is what is left of large parts that cancel. In our repeats of gradients over 0.3 × 10²¹ V/m² that passed our other checks, our DFT code's and VASP's sizes differed by over a quarter at 3 of 36 sites of Pd and 12 of 55 of Pt.", "At Sn1 and Sn2, a coarser mesh of k-points may change the gradient by up to a quarter, or by 0.04 × 10²¹ V/m² where it is small.", "The remaining notes are on the crystal's structure and ground state.", "The crystal lies 65 meV per atom above another structure of this formula, one built by analogy with a form of Pd₅Pb₃, in space group C2/c."]}, "run_times": {"this_property": ["Our DFT code, r²SCAN single point with electric field gradients, 2 runs (8 atoms): 22 s (1,458 k-points) and 43 s (2,880 k-points) on 16 vCPUs (Intel Xeon).", "Our DFT code, r²SCAN single point (8 atoms, 686 k-points): 54 s on 4 vCPUs (Intel Xeon).", "Together these used 21 vCPU-minutes."]}}